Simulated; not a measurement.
{"formula": "KBiMnBr6", "space_group": "P-31c", "property": "effective masses", "method": {"name": "r²SCAN+U+rVV10 without spin–orbit coupling or phonons, as the bare bands' conductivity masses, averaged over each edge's carriers at 300 K", "program": "The DFT code and BoltzTraP2 26.3.1"}, "notes": ["A carrier's mass is the harmonic mean over directions.", "The distance to the next band is the least at one k-point, among the states within 0.1 eV of the edge.", "The masses are averaged over magnetic domains.", "Spin–orbit coupling on its heavy atoms can change the masses markedly.", "The moments are held in their order, which a real crystal may have lost at 300 K. Another order, even of nearly the same energy, can halve or double a heavy mass.", "These masses can depend strongly on the U, and with the same U two codes differed by a quarter in one of our tests. Real carriers in such a crystal may hop as small polarons, which are left out.", "The remaining notes are on the crystal's structure and ground state.", "In our tests on five chlorides and bromides, the gap in r²SCAN with a U was up to 1.5 eV too narrow.", "With spin–orbit coupling a gap in r²SCAN+U+rVV10 is usually too narrow, so it needn't be nearer the real one than the gap without.", "r²SCAN+U+rVV10 can choose the wrong magnetic order, or give one to a crystal that really has none."], "caution": "Some of these results are doubtful; see the notes after them.", "structure": {"cell": {"a": 7.178, "c": 13.752}, "sites": [["K", "2b", 0, 0, 0], ["Bi", "2c", "1/3", "2/3", 0.25], ["Mn", "2d", "2/3", "1/3", 0.25], ["Br", "12i", 0.0179, 0.3777, 0.6337]], "relaxed_in": "r²SCAN+U+rVV10 (U = 1.7 eV on Mn)", "starting_structure": "a calculated one from the Alexandria database"}, "values": {"electron_mass_mₑ": 2.2, "electron_masses_by_direction_mₑ": {"in the ab plane": 1.6, "along c": 7.7}, "electron_density_of_states_mass_mₑ": 2.2, "effective_density_of_conduction_states_at_300_K_per_cm3": 8.1e+19, "distance_to_the_next_conduction_band_of_its_spin_eV": 0.0, "hole_mass_mₑ": 22, "hole_masses_by_direction_mₑ": {"in the ab plane": 19, "along c": 29}, "hole_density_of_states_mass_mₑ": 14, "effective_density_of_valence_states_at_300_K_per_cm3": 1.3e+21, "distance_to_the_next_valence_band_of_its_spin_eV": 0.0}, "ground_state": {"method": "r²SCAN+U+rVV10", "program": "dft", "energy_above_hull_meV_per_atom": 21, "magnetic_order": "antiferromagnetic", "kind_of_order_is_decided_in_this_method": false}, "notes_on_the_results": {"notes": ["The magnetic cell is twice as large as the crystal's primitive cell. That folds the bands, so the next band can be the same one, brought from another wavevector.", "The remaining notes are on the crystal's structure and ground state.", "The magnetic order is undecided, since the lowest states are too close to rank with confidence. The spins lie 7.2 Å or more apart and hardly couple, so they would be paramagnetic at all but the lowest temperatures.", "The gap depends on the order: in r²SCAN+U+rVV10 and on the same k-points, another state, with a net moment of 5.0 μB per formula unit, has a gap that is 0.06 eV narrower.", "The ground state's band edges weren't searched for again with spin–orbit coupling, so its gap with that may be too wide."], "on_the_method": {"known_error": "We have no test on magnets or on bands as narrow as its holes', whose masses depend strongly on the functional and the U, and whose real carriers often hop as small polarons."}}, "run_times": {"this_property": ["r²SCAN+U+rVV10 single point with band energies, 8 runs (36 atoms, 54 k-points, spin-polarised): from 22 s (bands at 1 k-point) to 6.9 min (bands at 160 k-points) on 16 vCPUs, summing to 26 min.", "BoltzTraP2, band interpolation and Boltzmann transport (36 atoms, 42 bands, 189 irreducible k-points): 5 s on 4 vCPUs (Intel Xeon).", "Together these used 6.9 vCPU-hours."]}}